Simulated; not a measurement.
{"formula": "Fr2Cu2Cl5", "space_group": "Imma", "property": "magnetic ground state among collinear orders", "method": {"name": "r²SCAN+rVV10", "program": "dft", "known_error": "On oxides and halides that come out as metals without a U in our tests, it told rightly whether a magnet has a net moment or is an antiferromagnet in 25 of 44, and gave moments to 32 of 38 that have no magnetic order."}, "notes": ["The moments are spins alone, and a site's is that within a sphere whose radius is about 0.4 of its atom's shortest bond.", "A label such as Cu1 counts that element's sites, in the structure's order.", "The values with spin–orbit coupling rest on a further run, with no atom moved and the spins started along c. All the others leave it out.", "Nearly all the compounds of Fr from which the hull is built are copies of like elements' compounds, so a missing competing phase is likelier than usual.", "r²SCAN binds monovalent Cu in halides too weakly against divalent Cu and the metal, by 0.3 to 0.5 eV for each Cu atom in our tests against measurement. So it makes the real CuCl, CuBr and CuI unstable, and halides with less Cu too stable.", "Without a U, r²SCAN+rVV10 can turn an insulating oxide or halide with moments into a metal.", "r²SCAN+rVV10 can give a metal moments that are too large, or that the real one lacks, and can choose the wrong order."], "caution": "Some of these results are doubtful; see the notes after them.", "values": {"magnetic_order": "ferromagnetic", "kind_of_order_is_decided_in_this_method": false, "net_moment_μB_per_formula_unit": 0.67, "magnetisation_T": 0.031, "site_moments_μB": {"Cu1": 0.05, "Cu2": 0.39, "Cl1": 0.07, "Cl3": 0.04}, "spin_polarisation_at_fermi_level_percent": -70, "with_spin_orbit": {"sizes_of_spin_moments_μB": {"Cu": {"from": 0.08, "to": 0.39}}, "net_spin_moment_μB_per_formula_unit": 0.72}, "without_it_on_the_same_k_points": {"sizes_of_spin_moments_μB": {"Cu": {"from": 0.09, "to": 0.39}}, "net_spin_moment_μB_per_formula_unit": 0.72}, "list_of_orders": [{"order": "parallel spins", "energy_meV_per_magnetic_atom": 0}, {"order": "the ground state's order", "energy_meV_per_magnetic_atom": 0.7}, {"order": "spins opposed in half of the Cu2–Cu2 pairs at 4.66 Å, half of the Cu1–Cu1 pairs at 4.92 Å and half of the Cu1–Cu2 pairs at 5.28 Å", "energy_meV_per_magnetic_atom": 23}]}, "structure": {"cell": {"a": 6.976, "b": 21.104, "c": 6.934}, "sites": [["Fr", "8h", 0, 0.1218, 0.4701], ["Cu", "4a", 0, 0, 0], ["Cu", "4e", 0, 0.25, 0.0272], ["Cl", "4c", 0.25, 0.25, 0.25], ["Cl", "8g", 0.25, 0.503, 0.25], ["Cl", "8h", 0, 0.1485, 0.9523]], "relaxed_in": "r²SCAN+rVV10", "starting_structure": "a guess, made by putting other elements into another crystal's structure, with its cell estimated from like compounds, by learned potentials and a fit to DFT's volumes"}, "ground_state": {"method": "r²SCAN+rVV10", "program": "dft", "energy_above_hull_meV_per_atom": 37}, "notes_on_the_results": {"notes": ["By their coarse meshes of k-points, the list's energies can be several meV off.", "The polarisation is averaged over about 0.1 eV, and is negative since it favours the minority spin.", "The magnetic order is undecided, since the lowest states are too close to rank with confidence. One of them has opposed spins and no net moment, and the values are for another. The pairs that Cl bridges at over 140° are Cu–Cl–Cu at 4.66 Å (180°).", "This is the lowest state found from 11 collinear starts. The list's distances and energies, per magnetic atom, are from rougher runs with fewer k-points, on the structure relaxed from parallel spins. With the full k-points, and relaxed only where that promised a gain, the best other state lies 0.3 meV per magnetic atom higher. The list leaves out further states, from +23 up. The atoms that count as magnetic here are half of the Cu."]}}